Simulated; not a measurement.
{"formula": "BaRhZnIn2", "space_group": "P4/mmm", "property": "Bader charges", "method": {"name": "r²SCAN, with Bader's analysis of the density", "program": "our DFT code", "known_error": "In our tests on over 100 crystals, our DFT code's and VASP's mean charges of an element differed by 0.01 e in the median, and by about 0.3 e at most, in perchlorates, where our DFT code's match a calculation with all the electrons."}, "notes": ["A Bader charge is not an oxidation state: in a salt it's usually smaller, and in an alloy it also counts how the atoms share the space.", "Our own script averages the atoms' charges, and gives any maximum of the density on a bond between two like atoms of a non-metal or metalloid to those atoms.", "Electrons between the atoms, as in an electride, count as an atom's unless the density has a maximum there."], "caution": "The crystal's structure or ground state is in some doubt; see the notes after the results.", "structure": {"cell": {"a": 5.13, "c": 4.978}, "sites": [["Ba", "1a", 0, 0, 0], ["Rh", "1d", 0.5, 0.5, 0.5], ["Zn", "1c", 0.5, 0.5, 0], ["In", "2e", 0, 0.5, 0.5]], "relaxed_in": "r²SCAN", "starting_structure": "a calculated one from the Alexandria database"}, "values": {"mean_charges_e": {"Ba": 1.12, "Rh": -1.07, "Zn": 0.0, "In": -0.02}, "mean_basin_volumes_Å3": {"Ba": 29.6, "Rh": 23.1, "Zn": 22.1, "In": 28.2}}, "ground_state": {"method": "r²SCAN", "program": "our DFT code", "energy_above_hull_meV_per_atom": 104, "magnetic_order": "ferromagnetic", "kind_of_order_is_decided_in_this_method": false}, "notes_on_the_results": {"notes": ["The remaining notes are on the crystal's structure and ground state.", "The magnetic order is undecided, since the lowest states are too close to rank with confidence. DFT often gives a metal weak moments that the real one lacks, so this one's may not be real."]}, "run_times": {"this_property": ["Our DFT code, r²SCAN single point with Bader charges (5 atoms, 640 k-points, spin-polarised): 37 s on 4 vCPUs (AMD EPYC)."]}}